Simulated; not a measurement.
{"formula": "PbO", "space_group": "Pbcm", "property": "effective masses", "method": {"name": "r²SCAN+rVV10 without spin–orbit coupling or phonons, as the bare bands' conductivity masses, averaged over each edge's carriers at 300 K", "program": "The DFT code and BoltzTraP2 26.3.1"}, "notes": ["The layers lie in the bc plane.", "A carrier's mass is the harmonic mean over directions.", "The distance to the next band is the least at one k-point, among the states within 0.1 eV of the edge.", "Spin–orbit coupling on its heavy atoms can change the masses markedly.", "Coordinates of k are in the reciprocal axes of the conventional cell.", "The remaining notes are on the crystal's structure and ground state.", "The gap in r²SCAN+rVV10 is typically 20 to 30% too narrow, by our tests.", "With spin–orbit coupling a gap in r²SCAN+rVV10 is usually too narrow, so it needn't be nearer the real one than the gap without."], "caution": "Some of these results are doubtful; see the notes after them.", "values": {"electron_mass_mₑ": 0.35, "electron_masses_by_direction_mₑ": {"along c": 0.26, "along b": 0.4, "along a": 0.45}, "electron_mass_within_layers_mₑ": 0.32, "electron_density_of_states_mass_mₑ": 0.91, "effective_density_of_conduction_states_at_300_K_per_cm3": 2.2e+19, "conduction_bottom_at": "near k = (0.49, 0.44, 0.37)", "distance_to_the_next_conduction_band_eV": 0.0, "hole_mass_mₑ": 3.9, "hole_masses_by_direction_mₑ": {"along a": 2.8, "along b": 4.2, "along c": 6.0}, "hole_mass_within_layers_mₑ": 5.0, "hole_density_of_states_mass_mₑ": 8.3, "effective_density_of_valence_states_at_300_K_per_cm3": 6e+20, "valence_top_at": "Γ", "distance_to_the_next_valence_band_eV": 0.06}, "structure": {"cell": {"a": 5.93, "b": 5.508, "c": 4.706}, "sites": [["Pb", "4d", 0.2298, 0.0109, 0.25], ["O", "4d", 0.133, 0.407, 0.25]], "relaxed_in": "r²SCAN+rVV10", "starting_structure": "a measured one from the Crystallography Open Database"}, "ground_state": {"method": "r²SCAN+rVV10", "program": "dft", "energy_above_hull_meV_per_atom": 0, "magnetic_order": "none"}, "notes_on_the_results": {"on_the_method": {"known_error": "We have no test on bands as narrow as its holes', whose masses depend strongly on the functional, and whose real carriers often hop as small polarons, while in our tests the electrons' masses of 12 semiconductors were 8% off HSE06's."}}, "run_times": {"this_property": ["r²SCAN+rVV10 single point with band energies, 2 runs (8 atoms, 72 k-points): 6 s (bands at 2 k-points) and 13 s (bands at 72 k-points) on 4 vCPUs.", "r²SCAN+rVV10 single point with band energies, 5 runs (8 atoms, 72 k-points): from 6 s (bands at 287 k-points) to 27 s (bands at 245 k-points) on 16 vCPUs, summing to 65 s.", "BoltzTraP2, band interpolation and Boltzmann transport (8 atoms, 7 bands, 819 irreducible k-points): 33 s on 4 vCPUs (AMD EPYC).", "Together these used 21 vCPU-minutes."]}}